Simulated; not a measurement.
{"formula": "LiInTe2", "space_group": "I-42d", "property": "Seebeck coefficient against doping and temperature", "of": {"carriers": "holes"}, "method": {"name": "Boltzmann equation at a constant relaxation time, on HSE06's bands with spin–orbit coupling, as our own script fitted them to its levels and r²SCAN's", "program": "The DFT code and BoltzTraP2 26.3.1", "known_error": "In our only tests with gaps over 1 eV in r²SCAN, on three oxides and TiCoSb, whose gaps reach 2.2 eV, it fell short of all 14 measured coefficients, typically by a third."}, "notes": ["BoltzTraP2 interpolated the bands from 135 k-points that symmetry leaves distinct, and misses further points near the edges by about 1 meV.", "Each mass is that of one parabolic band with as many holes and the same conductivity or Seebeck coefficient.", "The values without an axis are for grains of all orientations side by side.", "While one sign of carrier conducts, the coefficient depends on how the relaxation time changes with energy, and not on its length. The second set of values has scattering in proportion to the density of states, which in doped crystals missed measurements by more, nearly always falling short, and sometimes had the wrong sign.", "The highest power factor is sought among the dopings of 10¹⁷ to 10²¹ per cm³ that give the coefficient the carriers' own sign, and leave the Fermi level within 0.5 eV of the gap.", "Doping only moves the Fermi level in the static crystal's bands, which is crude at 10²¹ per cm³. Phonon drag and polarons are left out, and whether the crystal can be so doped or so heated isn't calculated.", "The remaining notes are on the crystal's structure and ground state.", "The gap in r²SCAN+rVV10 is typically 20 to 30% too narrow, by our tests.", "With spin–orbit coupling a gap in r²SCAN+rVV10 is usually too narrow, so it needn't be nearer the real one than the gap without."], "values": {"net_doping_per_cm3": [1e+18, 1e+19, 1e+20, 1e+21], "seebeck_coefficient_microvolt_per_K": {"300 K": [465, 278, 126, 37], "600 K": [585, 389, 205, 73], "900 K": [648, 450, 259, 103]}, "seebeck_coefficient_with_scattering_by_density_of_states_microvolt_per_K": {"300 K": [355, 177, 74, 13], "600 K": [491, 298, 135, 28], "900 K": [563, 366, 184, 45]}, "seebeck_coefficient_by_axis_microvolt_per_K": {"a": {"300 K": [476, 287, 128, 36], "600 K": [588, 391, 206, 71], "900 K": [648, 450, 258, 100]}, "c": {"300 K": [447, 262, 124, 38], "600 K": [579, 383, 204, 75], "900 K": [647, 450, 260, 107]}}, "conductivity_over_relaxation_time_1e18_per_ohm_m_s": {"300 K": [0.044, 0.43, 4.1, 34], "600 K": [0.04, 0.4, 3.9, 33], "900 K": [0.037, 0.37, 3.7, 31]}, "conductivity_over_relaxation_time_by_axis_1e18_per_ohm_m_s": {"a": {"300 K": [0.041, 0.41, 4.1, 34], "600 K": [0.04, 0.4, 3.9, 33], "900 K": [0.037, 0.37, 3.6, 31]}, "c": {"300 K": [0.05, 0.47, 4.1, 34], "600 K": [0.041, 0.41, 3.9, 33], "900 K": [0.038, 0.38, 3.7, 32]}}, "fermi_level_below_the_valence_band_top_eV": {"300 K": [-0.06, 0.0, 0.09, 0.33], "600 K": [-0.2, -0.08, 0.06, 0.32], "900 K": [-0.37, -0.19, 0.01, 0.29]}, "conductivity_mass_in_electron_masses": {"300 K": [0.64, 0.66, 0.69, 0.83], "600 K": [0.7, 0.7, 0.72, 0.85], "900 K": [0.75, 0.75, 0.77, 0.9]}, "seebeck_mass_in_electron_masses": {"300 K": [0.8, 0.85, 1.0, 1.2], "600 K": [1.0, 1.0, 1.1, 1.2], "900 K": [1.1, 1.1, 1.1, 1.2]}, "highest_power_factor_over_relaxation_time_1e10_W_per_m_K2_s": {"300 K": 6.5, "600 K": 19, "900 K": 35}, "doping_at_that_power_factor_per_cm3": {"300 K": 1e+20, "600 K": 3e+20, "900 K": 6e+20}, "seebeck_coefficient_at_that_power_factor_microvolt_per_K": {"300 K": 113, "600 K": 124, "900 K": 136}, "gap_of_these_bands_eV": 2.04}, "structure": {"cell": {"a": 6.441, "c": 12.598}, "sites": [["Li", "4a", 0, 0, 0], ["In", "4b", 0, 0, 0.5], ["Te", "8d", 0.2422, 0.25, 0.125]], "relaxed_in": "r²SCAN+rVV10", "starting_structure": "a calculated one from the Materials Project"}, "ground_state": {"method": "r²SCAN+rVV10", "program": "dft", "energy_above_hull_meV_per_atom": 0, "magnetic_order": "none"}, "notes_on_the_results": {"notes": ["The bands are r²SCAN's, corrected by a fit to HSE06's own levels at 41 k-points. Near the edges the fit misses a point that is left out of it by about 1 meV, on average.", "The bands have a gap of 2.04 eV, against a gap of 1.71 eV in r²SCAN with spin–orbit coupling.", "Within 0.3 eV of their top, the valence bands have maxima at Γ (one valley) and at Γ (one valley, 0.06 eV lower)."]}, "run_times": {"this_property": ["r²SCAN single point, 2 runs (8 atoms): 10 s (32 k-points) and 13 s (147 k-points) on 4 vCPUs (Intel Xeon).", "r²SCAN single point with band energies, 2 runs (8 atoms, 32 k-points): 7 s (bands at 3 k-points) and 23 s (bands at 39 k-points) on 4 vCPUs (Intel Xeon).", "r²SCAN+SOC single point with band energies, 3 runs (8 atoms, 32 k-points): from 9 s (bands at 51 k-points) to 36 s (bands at 96 k-points) on 16 vCPUs, summing to 64 s.", "r²SCAN+SOC single point with band energies, 2 runs (8 atoms, 32 k-points): 11 s (bands at 4 k-points) and 18 s (bands at 5 k-points) on 4 vCPUs.", "Gaussian-process model of a hybrid's correction to the bands, 3 runs: 1 to 2 s each on 4 vCPUs (AMD EPYC), summing to 4 s.", "HSE06+SOC single point with band energies, 2 runs (8 atoms, 16 k-points, light settings): 73 s (bands at 16 k-points) and 2.4 min (bands at 20 k-points) on 16 vCPUs.", "BoltzTraP2, band interpolation and Boltzmann transport (8 atoms, 16 bands, 135 irreducible k-points): 8 s on 4 vCPUs (AMD EPYC).", "BoltzTraP2, band interpolation and search for valleys (8 atoms, 16 bands, 135 irreducible k-points): 7 s on 4 vCPUs (AMD EPYC).", "Together these used 81 vCPU-minutes."]}}